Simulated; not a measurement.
{"formula": "Sn2Te5", "space_group": "C2/m", "property": "Mössbauer parameters", "of": {"nucleus": "119Sn"}, "method": {"name": "r²SCAN+rVV10", "program": "dft", "known_error": "In our tests its isomer shifts missed 27 measured ones by 0.12 mm/s on average, and its splittings were typically a quarter off, and too large for tin(II)."}, "notes": ["The parameters are for atoms at rest. Velocities are for the γ ray of 23.87 keV. The splitting has the sign of eQVzz, for the excited level's tabulated quadrupole moment Q of −132 mb (Stone, IAEA, INDC(NDS)-0833, 2021).", "The isomer shift is against CaSnO₃ or SnO₂, from the density at the nucleus by a straight line that is fitted to the measured shifts of 27 sites. How well it ranks similar crystals hasn't been tested.", "Spin–orbit coupling is left out, which can move the gradients at and beside Sn and Te. In our tests it moved some heavy elements' by next to nothing, and Bi's in Bi₂Se₃ by over half."], "caution": "The crystal's structure or ground state is in some doubt; see the notes after the results.", "values": {"sites": {"Sn": {"isomer_shift_mm_per_s": 3.03, "quadrupole_splitting_mm_per_s": 1.18, "Vzz_1e21_V_per_m2": -14.3, "asymmetry": 0.11, "Vzz_axis": "at 34° to its shortest bond (to Te)"}}}, "structure": {"cell": {"a": 14.419, "b": 4.288, "c": 9.673, "beta": 124.97}, "sites": [["Sn", "4i", 0.3779, 0, 0.6386], ["Te", "2a", 0, 0, 0], ["Te", "4i", 0.1191, 0, 0.5709], ["Te", "4i", 0.3899, 0, 0.0872]], "relaxed_in": "r²SCAN+rVV10", "starting_structure": "a calculated one from the Alexandria database"}, "ground_state": {"method": "r²SCAN+rVV10", "program": "dft", "energy_above_hull_meV_per_atom": 74, "magnetic_order": "none"}, "notes_on_the_results": {"notes": ["By Löwdin's projections, Sn's valence shell holds 1.77 s and 2.12 p electrons, of which the p orbital along the axis of Vzz holds 0.83 electrons, and the two across it 0.65 each on average. These counts move charge from anions to cations, so they compare only between sites with like neighbours, and to about 0.03 electron. In our tests an imbalance of under 0.2 electron followed the gradient poorly. In a few test crystals an s electron was worth about +3.6 mm/s of shift, and a p electron −0.4.", "The remaining notes are on the crystal's structure and ground state.", "In r²SCAN+rVV10, a gap as narrow as this crystal's is often half the real one, or less."]}, "run_times": {"this_property": ["r²SCAN+rVV10 single point with electric field gradients (7 atoms, 180 k-points): 18 s on 4 vCPUs (AMD EPYC).", "r²SCAN+rVV10 single point (7 atoms, 180 k-points): 25 s on 4 vCPUs (AMD EPYC).", "Together these used 2.9 vCPU-minutes."]}}